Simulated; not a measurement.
{"material": "amorphous SiO₂/largely crystalline HfO₂ with an oxide layer of 75% Ac and 25% Ce", "family": "dipole layers between amorphous silica and largely crystalline hafnia", "design": {"dopant": "Ac", "codopant": "Ce", "share": 25}, "added_cations_1e14_per_cm2": {"Ac": 5.44, "Ce": 1.81}, "method": "Learned potentials made this structure. NEP89 quenched the two films, and PET-MAD relaxed them, and then, with every mass set to 25 u, melted the middle of the stack at 5000 K, held it at 3200 K for 4.5 ps, cooled it to 1400 K in 9 ps and then to 100 K, and relaxed it. r²SCAN at 500 eV (PAW, Γ point, dipole correction) then relaxed it for up to 12 steps, towards 0.12 eV/Å. Atoms tagged 0 stayed where the potentials put them, and those tagged 2 moved as one body. The undoped stacks' and crystalline oxides' values were calculated beforehand in the DFT code, with the same PAW files. A threshold shift is the vacuum step of a blank, which is the same stack with a layer of HfO₂, less this stack's.", "check_against_measurements": "This method missed its check: for six elements, differences between mean shifts were 0.32 V off, where 0.25 was allowed and predicting no change gives 0.44. That supports a large change's direction, and not its size. The other quantities are unchecked. No measured shift was compared for Ac. No measured shift was compared for Ce.", "limits": "There is no silicon channel, gate metal or fixed charge, and the layer was put at the interface by hand. The potentials have no explicit long-range electrostatics. PET-MAD's energies favour large dipoles more than r²SCAN's do, so it probably exaggerates differences between layers. The slab's free faces can set its gap. The melt's height is fixed by an assumed volume for each oxide, which the added thickness mostly repeats.", "note": "This is one small glass. Its step scatters from glass to glass by 0.6 to 1.2 V, depending on the layer, so only the mean of many is a prediction. A state's shares are as the DFT code divides it among the atoms, and another division would give other shares.", "zero_of_the_shifts": "The blank only adds HfO₂ to HfO₂, which should shift nothing, yet its vacuum step lies 0.26 ± 0.05 V from that of the stack with no layer, for an unknown cause. So the zero of these shifts is unsure by about that much, and those from the blank were mostly more negative than the measured ones.", "threshold_shift_of_all_cells_V": {"mean": -0.518, "standard_error": 0.067, "cells": 126, "mean_from_the_stack_with_no_layer": -0.249}, "r2SCAN": {"vacuum_step_hafnia_less_silica_eV": -0.86, "slab_gap_eV": 1.52, "highest_filled_state_shares": {"O": 0.95, "Si": 0.0, "Hf": 0.02, "Ce": 0.0, "Ac": 0.02}, "lowest_empty_state_shares": {"O": 0.03, "Si": 0.0, "Hf": 0.0, "Ce": 0.97, "Ac": 0.0}, "threshold_shift_V": -0.506, "largest_force_left_eV_per_angstrom": 0.088, "dopants": {"Ac": {"effective_coordination_number": 5.86, "oxygen_bond_angstrom": 2.544, "share_of_its_oxygens_on_Si": 0.36, "share_of_its_oxygens_on_Hf": 0.64}, "Ce": {"effective_coordination_number": 4.51, "oxygen_bond_angstrom": 2.199, "share_of_its_oxygens_on_Si": 0.5, "share_of_its_oxygens_on_Hf": 0.4}}, "Si_O_Si_bridges": 43, "oxygens_on_one_Si": 10, "O_O_bonds": 0}, "structure_from_the_learned_potentials": {"cell_angstrom": [10.5, 10.5, 30.0], "elements": "O O O O O Si Si O Si Si Si Si O O O O O O Si O O O Si O Si Si O Si Si O O O O O O Si O O O O Si O O O O Si Si Si O O O Si Si Si O O O O O O O Si O O O Si O O Si Si O O Hf O O O Hf Hf O O O O Hf O O Hf O O Hf O Hf O O O Hf O O O O O Hf Hf O O O O O O O Hf O O O O O O O Hf Hf Hf Hf O O O O O Hf O O Hf Hf O O Hf Hf O O Hf Hf O Hf Hf O O O O O Ce O Ac O Ac Ac O Ac Ce O O O O O O Ac Ac O", "tags": "000111011101001011000011101100111010001100010100101011000010011110001111122112112121112111222211122221122222211211121122211122222212112112111221111111111111111111111", "positions_angstrom": [[0.65, 7.372, 8.746], [7.923, 1.244, 8.974], [8.606, 9.774, 5.961], [3.27, 10.287, 14.001], [2.492, 0.316, 11.427], [7.48, 7.147, 10.07], [7.054, 9.508, 6.404], [6.321, 8.189, 10.405], [7.903, 2.858, 9.317], [5.991, 9.543, 11.255], [3.577, 5.791, 7.336], [3.663, 0.202, 12.513], [9.646, 9.429, 8.269], [1.666, 3.479, 5.409], [8.943, 7.861, 10.289], [0.365, 2.667, 7.507], [2.016, 2.406, 13.506], [2.715, 3.952, 11.243], [6.63, 6.561, 7.139], [2.725, 1.775, 7.031], [2.504, 6.864, 6.737], [7.392, 6.573, 8.584], [5.28, 2.908, 13.134], [6.253, 3.853, 12.224], [6.142, 4.654, 10.824], [6.426, 0.661, 8.712], [5.829, 0.28, 10.168], [9.625, 2.205, 11.828], [10.016, 9.482, 6.701], [9.395, 3.806, 5.637], [8.784, 3.034, 10.643], [7.328, 5.802, 11.011], [4.079, 3.932, 13.574], [0.58, 0.2, 6.518], [6.302, 2.626, 14.336], [1.262, 1.297, 7.521], [8.175, 3.65, 7.95], [7.003, 2.709, 5.71], [6.439, 3.535, 9.701], [4.545, 9.444, 11.964], [0.353, 3.848, 6.361], [1.536, 0.612, 8.949], [5.041, 6.431, 7.428], [9.807, 3.393, 12.919], [3.737, 4.37, 6.591], [1.367, 6.5, 12.653], [5.783, 1.675, 6.02], [3.136, 2.977, 6.026], [9.103, 0.875, 12.519], [4.432, 2.27, 5.292], [7.002, 9.598, 12.495], [7.929, 3.869, 6.363], [3.113, 5.334, 10.417], [1.211, 0.447, 10.504], [6.676, 9.743, 7.977], [6.801, 7.912, 6.234], [5.627, 1.62, 7.654], [6.175, 0.134, 5.578], [2.284, 6.481, 11.247], [0.434, 5.36, 6.978], [0.163, 8.031, 6.284], [10.209, 8.497, 9.448], [0.393, 9.477, 10.585], [4.747, 5.425, 10.591], [4.649, 1.552, 12.511], [0.928, 6.899, 7.19], [2.892, 5.455, 8.768], [7.207, 5.324, 6.252], [5.958, 2.079, 15.847], [2.546, 3.777, 12.899], [9.423, 5.532, 15.54], [10.256, 6.488, 12.382], [1.465, 0.448, 20.488], [1.477, 0.181, 22.695], [10.221, 8.286, 24.705], [4.809, 1.215, 18.865], [8.317, 7.227, 16.027], [3.224, 1.598, 23.178], [6.992, 8.798, 17.101], [10.133, 6.74, 21.076], [6.726, 0.228, 24.65], [1.742, 1.255, 18.713], [10.222, 6.846, 23.181], [5.254, 8.891, 19.605], [4.684, 3.819, 19.455], [8.476, 5.365, 20.619], [4.973, 7.961, 22.891], [0.337, 2.161, 16.121], [3.338, 7.914, 19.241], [7.234, 1.251, 16.367], [4.974, 9.434, 24.28], [8.485, 5.433, 22.695], [3.224, 0.229, 24.651], [8.47, 7.959, 22.893], [3.238, 2.598, 18.709], [3.106, 8.544, 17.445], [8.694, 1.102, 18.843], [6.72, 8.287, 24.708], [4.973, 2.712, 22.888], [6.725, 5.477, 24.65], [4.974, 4.184, 24.278], [9.967, 7.832, 19.2], [0.054, 9.591, 19.914], [10.226, 5.478, 24.655], [3.224, 5.479, 24.653], [3.224, 8.289, 24.705], [8.485, 0.181, 22.695], [1.476, 5.431, 22.696], [10.226, 0.227, 24.653], [6.681, 7.686, 18.695], [8.411, 6.417, 18.891], [8.474, 2.71, 22.893], [2.071, 4.17, 19.256], [10.236, 1.359, 21.123], [2.873, 3.229, 16.833], [1.473, 7.959, 22.894], [2.936, 9.478, 20.441], [1.296, 5.432, 20.529], [3.222, 6.849, 23.18], [6.721, 6.848, 23.181], [1.474, 9.434, 24.28], [1.379, 6.946, 19.165], [4.875, 6.487, 18.818], [1.231, 9.898, 15.749], [4.978, 0.185, 22.695], [10.226, 3.037, 24.702], [8.474, 9.433, 24.28], [6.722, 3.038, 24.704], [1.476, 2.71, 22.891], [1.476, 4.183, 24.28], [8.667, 0.12, 20.517], [3.226, 3.037, 24.704], [1.757, 5.096, 13.423], [5.134, 5.356, 20.576], [6.723, 1.6, 23.179], [3.268, 6.377, 20.969], [5.736, 3.384, 16.76], [8.477, 4.183, 24.279], [4.802, 0.126, 20.516], [6.734, 0.955, 20.905], [2.364, 8.093, 15.561], [10.225, 1.596, 23.178], [4.975, 5.434, 22.694], [6.936, 4.144, 20.59], [0.428, 1.753, 10.96], [4.273, 7.673, 15.123], [6.724, 6.339, 16.86], [2.204, 1.316, 15.475], [1.576, 7.766, 13.625], [5.829, 9.461, 14.971], [7.723, 6.864, 14.036], [0.651, 4.436, 17.031], [9.324, 9.067, 12.876], [8.512, 9.114, 15.046], [9.428, 0.16, 16.722], [8.762, 5.147, 13.424], [9.823, 8.046, 17.238], [3.232, 1.51, 21.021], [4.687, 1.087, 15.757], [8.146, 8.834, 19.721], [10.076, 4.432, 19.914], [6.69, 6.678, 20.973], [6.833, 2.582, 18.797], [4.529, 5.475, 16.32], [2.107, 6.216, 16.23]]}, "structure_after_r2SCAN": {"cell_angstrom": [10.5, 10.5, 30.0], "elements": "O O O O O Si Si O Si Si Si Si O O O O O O Si O O O Si O Si Si O Si Si O O O O O O Si O O O O Si O O O O Si Si Si O O O Si Si Si O O O O O O O Si O O O Si O O Si Si O O Hf O O O Hf Hf O O O O Hf O O Hf O O Hf O Hf O O O Hf O O O O O Hf Hf O O O O O O O Hf O O O O O O O Hf Hf Hf Hf O O O O O Hf O O Hf Hf O O Hf Hf O O Hf Hf O Hf Hf O O O O O Ce O Ac O Ac Ac O Ac Ce O O O O O O Ac Ac O", "tags": "000111011101001011000011101100111010001100010100101011000010011110001111122112112121112111222211122221122222211211121122211122222212112112111221111111111111111111111", "positions_angstrom": [[0.65, 7.372, 8.746], [7.923, 1.244, 8.974], [8.606, 9.774, 5.961], [3.225, 10.302, 13.969], [2.491, 0.306, 11.394], [7.472, 7.163, 10.066], [7.054, 9.508, 6.404], [6.302, 8.2, 10.371], [7.886, 2.865, 9.32], [5.999, 9.553, 11.241], [3.577, 5.791, 7.336], [3.654, 0.197, 12.489], [9.646, 9.429, 8.269], [1.666, 3.479, 5.409], [8.939, 7.862, 10.284], [0.365, 2.667, 7.507], [1.983, 2.422, 13.417], [2.756, 3.973, 11.219], [6.63, 6.561, 7.139], [2.725, 1.775, 7.031], [2.504, 6.864, 6.737], [7.392, 6.573, 8.584], [5.278, 2.891, 13.067], [6.198, 3.874, 12.155], [6.121, 4.689, 10.776], [6.426, 0.661, 8.712], [5.812, 0.288, 10.154], [9.65, 2.234, 11.812], [10.016, 9.482, 6.701], [9.395, 3.806, 5.637], [8.749, 3.048, 10.653], [7.32, 5.816, 10.995], [4.084, 3.893, 13.576], [0.58, 0.2, 6.518], [6.39, 2.578, 14.178], [1.262, 1.297, 7.521], [8.175, 3.65, 7.95], [7.003, 2.709, 5.71], [6.421, 3.567, 9.654], [4.563, 9.444, 11.973], [0.353, 3.848, 6.361], [1.536, 0.612, 8.949], [5.041, 6.431, 7.428], [9.84, 3.44, 12.888], [3.737, 4.37, 6.591], [1.351, 6.499, 12.619], [5.783, 1.675, 6.02], [3.136, 2.977, 6.026], [9.181, 0.891, 12.5], [4.432, 2.27, 5.292], [7.054, 9.622, 12.432], [7.929, 3.869, 6.363], [3.116, 5.365, 10.408], [1.2, 0.466, 10.5], [6.676, 9.743, 7.977], [6.801, 7.912, 6.234], [5.627, 1.62, 7.654], [6.175, 0.134, 5.578], [2.264, 6.504, 11.214], [0.434, 5.36, 6.978], [0.163, 8.031, 6.284], [10.206, 8.498, 9.452], [0.392, 9.488, 10.571], [4.748, 5.495, 10.549], [4.63, 1.551, 12.436], [0.928, 6.899, 7.19], [2.892, 5.455, 8.768], [7.207, 5.324, 6.252], [5.991, 2.14, 15.711], [2.563, 3.79, 12.866], [9.336, 5.542, 15.5], [10.244, 6.43, 12.341], [1.356, 0.515, 20.374], [1.36, 0.24, 22.606], [10.104, 8.345, 24.616], [4.693, 1.274, 18.782], [8.275, 7.281, 15.982], [3.107, 1.657, 23.09], [7.015, 8.913, 17.082], [10.02, 6.815, 21.001], [6.608, 0.287, 24.561], [1.646, 1.284, 18.596], [10.105, 6.905, 23.093], [5.147, 8.986, 19.512], [4.609, 3.956, 19.239], [8.358, 5.447, 20.525], [4.856, 8.02, 22.802], [0.349, 2.232, 16.021], [3.23, 8.0, 19.166], [7.201, 1.248, 16.27], [4.856, 9.493, 24.191], [8.367, 5.492, 22.607], [3.106, 0.288, 24.562], [8.353, 8.018, 22.805], [3.136, 2.658, 18.679], [2.924, 8.686, 17.418], [8.593, 1.158, 18.791], [6.602, 8.346, 24.619], [4.856, 2.771, 22.799], [6.608, 5.536, 24.562], [4.857, 4.243, 24.19], [9.888, 7.888, 19.121], [-0.042, 9.675, 19.759], [10.109, 5.536, 24.566], [3.107, 5.538, 24.564], [3.107, 8.348, 24.617], [8.368, 0.24, 22.607], [1.359, 5.49, 22.607], [10.109, 0.286, 24.564], [6.596, 7.788, 18.618], [8.313, 6.506, 18.808], [8.357, 2.769, 22.804], [1.958, 4.164, 19.298], [10.137, 1.412, 21.045], [2.835, 3.312, 16.812], [1.356, 8.018, 22.806], [2.835, 9.554, 20.382], [1.189, 5.5, 20.466], [3.105, 6.908, 23.092], [6.604, 6.907, 23.093], [1.357, 9.493, 24.192], [1.287, 6.975, 19.085], [4.766, 6.595, 18.74], [1.153, 9.984, 15.604], [4.861, 0.244, 22.606], [10.108, 3.096, 24.614], [8.357, 9.492, 24.192], [6.605, 3.097, 24.615], [1.359, 2.768, 22.802], [1.359, 4.242, 24.191], [8.565, 0.173, 20.438], [3.109, 3.096, 24.616], [1.802, 5.123, 13.394], [5.027, 5.43, 20.468], [6.606, 1.659, 23.091], [3.159, 6.447, 20.902], [5.837, 3.493, 16.56], [8.36, 4.242, 24.191], [4.695, 0.194, 20.429], [6.624, 1.022, 20.83], [2.334, 8.183, 15.493], [10.108, 1.655, 23.09], [4.858, 5.493, 22.605], [6.815, 4.232, 20.503], [0.435, 1.804, 10.895], [4.236, 7.783, 15.138], [6.647, 6.471, 16.798], [2.182, 1.386, 15.418], [1.52, 7.798, 13.556], [5.852, 9.565, 14.907], [7.737, 6.873, 13.955], [0.611, 4.541, 16.982], [9.411, 9.052, 12.88], [8.485, 9.121, 15.007], [9.428, 0.184, 16.71], [8.722, 5.145, 13.404], [9.808, 8.056, 17.159], [3.117, 1.602, 20.926], [4.662, 1.229, 15.611], [8.068, 8.88, 19.684], [9.957, 4.532, 19.81], [6.57, 6.751, 20.894], [6.734, 2.625, 18.697], [4.467, 5.52, 16.3], [2.055, 6.311, 16.148]]}, "run_times": ["melt and quench of 2 cells with the learned potential PET-MAD, 64 runs (165 atoms): 2,107 to 7,137 s each on 4 vCPUs (AMD EPYC, Intel Xeon).", "r²SCAN relaxation, 128 runs (165 atoms): 450 to 18,720 s each on 16 vCPUs (AMD EPYC, Intel Xeon).", "HSE06 single point, 4 runs (165 atoms): 809 to 3,202 s each on 16 vCPUs (AMD EPYC, Intel Xeon)."]}